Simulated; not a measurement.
{"formula": "Sr2PdRhO6", "space_group": "C2/m", "property": "electric field gradients and quadrupole couplings", "method": {"name": "r²SCAN", "program": "dft", "known_error": "In our tests on 74 crystals, none a known magnet or with a U, 83 quadrupole couplings lay typically 10% from the measured ones, but small ones can be far off, and in four salts with nearly degenerate d orbitals Fe's Mössbauer splittings were mostly 1.6 to 3 times too large."}, "notes": ["The gradients are for atoms at rest. Vzz is the tensor's principal value of largest size. A coupling is the size of eQVzz/h, for the isotope's tabulated quadrupole moment Q (Stone, IAEA, INDC(NDS)-0833, 2021). A site's number counts its element's sites in the structure's order.", "The gradients are those of the magnetic state, whose order, uneven filling of the orbitals or slight distortion can give a site a gradient or an asymmetry that the structure's symmetry forbids. Where it makes a site's atoms differ, the largest is given. An NQR line leaves out the hyperfine field of that order, which would split it.", "The remaining notes are on the crystal's structure and ground state.", "Without a U, r²SCAN can turn an insulating oxide or halide with moments into a metal.", "r²SCAN can give a metal moments that are too large, or that the real one lacks, and can choose the wrong order."], "caution": "Some of these results are doubtful; see the notes after them.", "values": {"sites": {"Sr": {"Vzz_1e21_V_per_m2": -7.4, "asymmetry": 0.59, "isotope": "87Sr", "quadrupole_coupling_size_MHz": 54.6, "highest_NQR_line_MHz": 8.84}, "Pd": {"Vzz_1e21_V_per_m2": null}, "Rh": {"Vzz_1e21_V_per_m2": -7.48, "asymmetry": 0.07}, "O1": {"Vzz_1e21_V_per_m2": 3.8, "asymmetry": 0.09, "Vzz_axis": "towards a neighbouring Rh", "isotope": "17O", "quadrupole_coupling_size_MHz": 2.35, "highest_NQR_line_MHz": 0.704}, "O2": {"Vzz_1e21_V_per_m2": 10.9, "asymmetry": 0.4, "Vzz_axis": "at 26° to its shortest bond (to Pd)", "isotope": "17O", "quadrupole_coupling_size_MHz": 6.74, "highest_NQR_line_MHz": 1.96}}}, "structure": {"cell": {"a": 10.504, "b": 5.391, "c": 5.056, "beta": 110.18}, "sites": [["Sr", "4i", 0.2285, 0, 0.7101], ["Pd", "2a", 0, 0, 0], ["Rh", "2d", 0, 0.5, 0.5], ["O", "4i", 0.325, 0, 0.2284], ["O", "8j", 0.0721, 0.2469, 0.3043]], "relaxed_in": "r²SCAN", "starting_structure": "a calculated one from the Alexandria database"}, "ground_state": {"method": "r²SCAN", "program": "dft", "energy_above_hull_meV_per_atom": 78, "magnetic_order": "ferromagnetic", "kind_of_order_is_decided_in_this_method": false}, "notes_on_the_results": {"notes": ["In 10²¹ V/m², Vzz comes out as −10.1 (asymmetry 0.04) at Pd. That isn't given as a value, since it's what is left of large parts that cancel, on which our codes have disagreed.", "By Löwdin's projections, O1's p orbital along the axis of Vzz holds 1.55 electrons, and the two across it 1.63 each on average; O2's p orbital along the axis of Vzz holds 1.47 electrons, and the two across it 1.71 each on average. These counts move charge from anions to cations, so they compare only between sites with like neighbours, and to about 0.03 electron. In our tests such counts followed large changes of a gradient, but not always those of about 10%.", "At Sr and Rh, a coarser mesh of k-points may change the gradient by up to a quarter, or by 0.04 × 10²¹ V/m² where it is small.", "The remaining notes are on the crystal's structure and ground state.", "The magnetic order is undecided, since the lowest states are too close to rank with confidence.", "The ground state leaves out spin–orbit coupling, which is strong on Rh, and can change or remove the moments, and with them the order and any gap."]}, "run_times": {"this_property": ["r²SCAN single point with electric field gradients, 2 runs (10 atoms, spin-polarised): 56 s (1,440 k-points) and 2.1 min (3,072 k-points) on 16 vCPUs (Intel Xeon).", "r²SCAN single point (10 atoms, 864 k-points, spin-polarised): 42 s on 16 vCPUs (Intel Xeon).", "Together these used 61 vCPU-minutes."]}}